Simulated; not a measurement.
{"formula": "Sr2Pt3Zn5", "space_group": "Ibam", "property": "plasma frequency and Fermi velocity", "method": {"name": "r²SCAN", "program": "The DFT code and BoltzTraP2 26.3.1", "known_error": "In our tests on 28 metals, its plasma frequencies missed the measured ones by 13% in the median and were mostly too high, most of all in the magnets Fe and FeSn, at 1.7 and 2.6 times the measured."}, "notes": ["BoltzTraP2 interpolated the bands from 1718 irreducible k-points. The sums over the Fermi surface are at 300 K, without spin–orbit coupling. The plasma frequency is Drude's, unscreened. All electrons are taken to have one mean free path λ, which isn't calculated. Correlations that make electrons heavier are left out."], "structure": {"cell": {"a": 10.549, "b": 12.306, "c": 6.017}, "sites": [["Sr", "8j", 0.2353, 0.3704, 0], ["Pt", "4a", 0, 0, 0.25], ["Pt", "8j", 0.1163, 0.6364, 0], ["Zn", "4b", 0.5, 0, 0.25], ["Zn", "8g", 0, 0.2254, 0.25], ["Zn", "8j", 0.1483, 0.1088, 0]], "relaxed_in": "r²SCAN", "starting_structure": "a calculated one from the Alexandria database"}, "values": {"plasma_frequency_eV": 3.33, "rms_fermi_velocity_1e5_m_per_s": 4.41, "resistivity_times_mean_free_path_1e-16_ohm_m2": 21.5, "lowest_plasma_frequency_eV": 3.13, "highest_plasma_frequency_eV": 3.61, "resistivity_times_mean_free_path_along_best_axis_1e-16_ohm_m2": 18.1, "resistivity_times_mean_free_path_along_worst_axis_1e-16_ohm_m2": 23.7}, "ground_state": {"method": "r²SCAN", "program": "dft", "energy_above_hull_meV_per_atom": 37, "magnetic_order": "none"}, "notes_on_the_results": {"notes": ["The plasma frequency is 3.61 eV along b, 3.23 along a and 3.13 along c, with a root mean square of 3.33. On their own k-mesh, these sums have 0.43 states per eV and atom at the Fermi level.", "The resistivity times λ is 18.1 × 10⁻¹⁶ Ω m² along b, 23.7 along a and 23.7 along c, with a harmonic mean of 21.5."]}, "run_times": {"this_property": ["r²SCAN single point with band energies, 10 runs (20 atoms, 144 k-points): from 41 s (bands at 51 k-points) to 4.6 min (bands at 859 k-points) on 16 vCPUs, summing to 19 min.", "BoltzTraP2, band interpolation and Boltzmann transport, 5 runs (20 atoms, 7 bands): from 5 s (51 irreducible k-points) to 25 s (1,718 irreducible k-points) on 4 vCPUs (AMD EPYC), summing to 51 s.", "Together these used 5.1 vCPU-hours."]}}